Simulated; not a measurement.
{"formula": "RbCdPuSe3", "space_group": "Cmcm", "property": "magnetic ordering temperature, exchange couplings and magnons", "method": {"name": "r²SCAN+rVV10 fit to collinear orders' energies, with a classical Monte Carlo", "program": "The DFT code and UppASD 6.0.2", "known_error": "Our tests had too few crystals with such spins to give its error."}, "notes": ["These values belong to the calculated collinear order, which may well not be the real one, and another order would have others.", "The couplings are from the energies of collinear orders, with the relaxed crystal held. 12 runs were made, in cells of up to 24 atoms. The k-meshes have 32 to 81 points.", "The Curie–Weiss temperature is much rougher than an ordering temperature, and can have the wrong sign where couplings compete.", "With the same couplings, quantum spins S would have mean-field and Curie–Weiss temperatures (S + 1)/S times as large as these classical ones.", "The remaining notes are on the crystal's structure and ground state.", "A partly filled 5f shell has several states in r²SCAN, and a calculation can end in one that is up to 0.1 eV per atom above the lowest, with another gap and another ranking of the magnetic orders.", "r²SCAN puts the filled 5f levels of plutonium too high and the empty ones too low, so the real gap may be much wider than r²SCAN's.", "r²SCAN+rVV10 can choose the wrong magnetic order, or give one to a crystal that really has none."], "caution": "Some of these results are doubtful; see the notes after them.", "structure": {"cell": {"a": 4.323, "b": 14.984, "c": 11.256}, "sites": [["Rb", "4c", 0, 0.2546, 0.25], ["Cd", "4c", 0, 0.5393, 0.25], ["Pu", "4a", 0, 0, 0], ["Se", "4c", 0, 0.9324, 0.25], ["Se", "8f", 0, 0.3721, 0.5516]], "relaxed_in": "r²SCAN+rVV10", "starting_structure": "a calculated one from the Alexandria database"}, "values": {"neel_temperature_K": null}, "ground_state": {"method": "r²SCAN+rVV10", "program": "dft", "energy_above_hull_meV_per_atom": 3, "magnetic_order": "antiferromagnetic"}, "notes_on_the_results": {"notes": ["The fit is too poor for any of the figures below to be given as a value. Such a misfit comes from couplings of more than two spins, from orbitals that are filled differently in different orders, or from longer couplings than could be fitted.", "They are fitted to E = −Σ J e·e over pairs of unit vectors, so a positive J favours parallel spins. There are 4 couplings, out to 7.8 Å, which take in those of longer bonds. Of the couplings, 1 is too small to tell from none, and taken as none. The model lacks a coupling between spins two steps apart along a row of neighbours, at 8.6 Å, which no order in a merely doubled cell can show. The fit misses the energies by 1.2 meV per spin, where those energies span 13 meV per spin. The spins are Pu 5.0 μB, by the orders' net moments. Spin–orbit coupling is left out, and the functional describes the f moments of Pu badly, so what follows may be far from the truth.", "The chief couplings in meV, each with the first atom's number of such neighbours: Pu–Pu −3.16 (2 at 4.32 Å), +1.84 (2 at 5.63 Å), −1.20 (4 at 7.10 Å).", "All of one atom's couplings add up to: Pu −7.41 meV.", "Cooled in UppASD, the model ends in a spiral or canted state, 11 meV per spin below this order. In that state the Pu–Pu pairs at 4.32 Å that are parallel in this order have a mean cosine of −1.00, and the Pu–Pu pairs at 7.10 Å that are parallel in this order have a mean cosine of −1.00.", "In a classical Monte Carlo (UppASD) the cooled state orders at 29 K, against 57 K in mean field. That state isn't the collinear order that was calculated. In one direction its order has next to no stiffness, since its layers or chains are hardly coupled or since couplings cancel, and a lone layer or chain of such spins never quite orders. So the Monte Carlo's figure is only an estimate: the temperature at which the order spreads across the finite sample that was simulated, or across one of its layers. Whether and where the real crystal orders would depend on its anisotropy and on quantum fluctuations, which are left out. The Curie–Weiss temperature is −29 K for these classical spins.", "The remaining notes are on the crystal's structure and ground state.", "The ground state's moments on plutonium are the spins alone, without the orbital moments that spin–orbit coupling brings. The real moments on plutonium, and their order, may be quite different, or they may vanish.", "The ground state's band edges weren't searched for again with spin–orbit coupling, so its gap with that may be too wide."]}, "run_times": {"this_property": ["r²SCAN+rVV10 single point, 12 runs (spin-polarised): from 50 s (12 atoms, 81 k-points) to 17 min (24 atoms, 36 k-points) on 16 vCPUs (Intel Xeon), summing to 44 min.", "UppASD, classical Heisenberg Monte Carlo temperature scan with the model's ground state (4 spins and 16 couplings per cell, supercells of some thousands of spins): 94 s on 16 vCPUs (AMD EPYC).", "Together these used 12 vCPU-hours."]}}